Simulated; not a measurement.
{"formula": "Ba2PdPt2", "space_group": "C2/c", "property": "electric field gradients and quadrupole couplings", "method": {"name": "r²SCAN", "program": "our DFT code", "known_error": "These runs use's own PAW data, which differ from the ground state's."}, "notes": ["The gradients are for atoms at rest. Vzz is the tensor's principal value of largest size. A coupling is the size of eQVzz/h, for the isotope's tabulated quadrupole moment Q (Stone, IAEA, INDC(NDS)-0833, 2021).", "Spin–orbit coupling is left out, which can move the gradients at and beside Pt. In our tests it moved some heavy elements' by next to nothing, and Bi's in Bi₂Se₃ by over half.", "We haven't compared a gradient at Pt with measurement, so the known error doesn't cover it."], "caution": "Some of these results are doubtful; see the notes after them.", "structure": {"cell": {"a": 9.673, "b": 5.996, "c": 8.919, "beta": 102.32}, "sites": [["Ba", "8f", 0.1524, 0.1331, 0.1554], ["Pd", "4e", 0, 0.6243, 0.25], ["Pt", "8f", 0.129, 0.368, 0.5063]], "relaxed_in": "r²SCAN", "starting_structure": "a calculated one from the Alexandria database"}, "values": {"sites": {"Ba": {"Vzz_1e21_V_per_m2": 11.0, "asymmetry": 0.58, "isotope": "137Ba", "quadrupole_coupling_size_MHz": 63.0, "highest_NQR_line_MHz": 33.3}, "Pd": {"Vzz_1e21_V_per_m2": -8.34, "asymmetry": 0.04, "isotope": "105Pd", "quadrupole_coupling_size_MHz": 133, "highest_NQR_line_MHz": 39.9}, "Pt": {"Vzz_1e21_V_per_m2": 29.1, "asymmetry": 0.98}}}, "ground_state": {"method": "r²SCAN", "program": "our DFT code", "energy_above_hull_meV_per_atom": 74, "magnetic_order": "none"}, "notes_on_the_results": {"notes": ["By Löwdin's projections in our DFT code, Pt's d orbitals hold 9.12 electrons, and dxy + dx²−y² − (dxz + dyz)/2 − dz² is −0.09, with z along the axis of Vzz. These counts move charge from anions to cations, so they compare only between sites with like neighbours, and to about 0.03 electron. A positive imbalance makes Vzz more positive, but uneven p orbitals, which aren't counted, often outweigh it.", "The gradient at Pd and Pt is what is left of large parts that cancel. In our repeats of gradients over 0.3 × 10²¹ V/m² that passed our other checks, our DFT code's and VASP's sizes differed by over a quarter at 3 of 36 sites of Pd.", "At Ba and Pd, a coarser mesh of k-points may change the gradient by up to a quarter, or by 0.04 × 10²¹ V/m² where it is small.", "Where the asymmetry is near 1, Vzz's sign and axis say little."]}, "run_times": {"this_property": ["Our DFT code, r²SCAN single point with electric field gradients (10 atoms, 1,680 k-points): 71 s on 16 vCPUs (Intel Xeon).", "Our DFT code, r²SCAN single point with electric field gradients on a coarser k-mesh as a check (10 atoms, 726 k-points): 82 s on 4 vCPUs (Intel Xeon).", "Our DFT code, r²SCAN single point (10 atoms, 405 k-points): 37 s on 16 vCPUs (Intel Xeon).", "Together these used 34 vCPU-minutes."]}}